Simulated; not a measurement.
{"formula": "Ti2Ni9Ir", "space_group": "C2/m", "property": "orbital make-up of the electronic states", "method": {"name": "r²SCAN, with Löwdin's projections of the states", "program": "our DFT code", "known_error": "In our tests on 61 crystals, our DFT code and VASP agreed within 0.05 eV on a centre and 1 point on a share nine times in ten, but another choice of orbitals often changes a share by 10 to 60% of itself, and typically moves a centre by 0.1 eV, or by 0.3 for an early metal's d and 0.7 for a metal's p."}, "notes": ["Our DFT code projects the states on free atoms' orbitals, made orthogonal by Löwdin's method, and our own script averages over energy, so counts and shares are approximate.", "A shell's centre is the mean energy of the middle 80% of its filled states, over all its element's atoms, and its marks are the means around their 10% and 90% points. Its count includes its share of the bonds, so a formally empty shell has one too.", "Energies are from the Fermi level, and states are counted down to −12 eV, or −17 for Ti 3d. A shell may have gaps between its marks, so its centre is a mean and needn't be a level. Weight in a distant band can pull a mark far out, and the centre too.", "Densities of states are of both spins, and are converged to about 5%, except beside narrow peaks and in dips. Those at the Fermi level are averaged over about 0.1 eV, so beside a steep edge they take in its tail.", "The rest of the states lies in shells that aren't named, such as most elements' outer s, or in no orbital, as between the atoms. Most metals' empty p shells aren't projected on, so their neighbours' counts and shares take in part of that weight.", "These states are calculated without spin–orbit coupling, which would split Ir 5d."], "caution": "The crystal's structure or ground state is in some doubt; see the notes after the results.", "values": {"filled_shells": {"Ti 3d": {"electrons_per_atom": 2.9, "centre_eV": -2.75, "lower_mark_eV": -4.9, "upper_mark_eV": -0.8}, "Ni 3d": {"electrons_per_atom": 8.8, "centre_eV": -2.06, "lower_mark_eV": -3.9, "upper_mark_eV": -0.6}, "Ir 5d": {"electrons_per_atom": 8.1, "centre_eV": -3.63, "lower_mark_eV": -5.4, "upper_mark_eV": -0.8}}, "states_at_the_fermi_level_per_eV_per_atom": 0.86, "mean_states_per_eV_per_atom_in_ranges_from_the_fermi_level": {"−1.5 to 0 eV": 1.75, "−0.3 to 0 eV": 0.99, "0 to 0.3 eV": 0.7, "0 to 1.5 eV": 0.67}, "shares_at_the_fermi_level_percent": {"Ni 3d": 76, "Ir 5d": 9, "Ti 3d": 7, "the rest": 9}, "states_at_the_fermi_level_per_eV_per_atom_of_its_element": {"Ti 3d": 0.34, "Ni 3d": 0.87, "Ir 5d": 0.88}}, "structure": {"cell": {"a": 10.721, "b": 3.593, "c": 7.987, "beta": 116.65}, "sites": [["Ti", "4i", 0.4154, 0, 0.7531], ["Ni", "2a", 0, 0, 0], ["Ni", "4i", 0.0863, 0, 0.7567], ["Ni", "4i", 0.1688, 0, 0.504], ["Ni", "4i", 0.2496, 0, 0.2476], ["Ni", "4i", 0.3298, 0, -0.0004], ["Ir", "2d", 0, 0.5, 0.5]], "relaxed_in": "r²SCAN", "starting_structure": "a calculated one from the Alexandria database"}, "ground_state": {"method": "r²SCAN", "program": "our DFT code", "energy_above_hull_meV_per_atom": 54, "magnetic_order": "ferromagnetic", "kind_of_order_is_decided_in_this_method": false}, "notes_on_the_results": {"notes": ["Within 1.5 eV of the Fermi level the density of states, per eV and atom and averaged over about 0.1 eV, is highest (2.39) at the lower end of that range. Within 1.5 eV of the Fermi level it is lowest (0.45) at +0.65 eV.", "The remaining notes are on the crystal's structure and ground state.", "The magnetic order is undecided, since the lowest states are too close to rank with confidence. DFT often gives a metal weak moments that the real one lacks, so this one's may not be real."]}, "run_times": {"this_property": ["Our DFT code, r²SCAN single point with density of states (12 atoms, 11×11×11 k-mesh, 20×20×20 k-mesh for the density of states, spin-polarised): 4.6 min on 16 vCPUs (AMD EPYC)."]}}